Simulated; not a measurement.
{"formula": "ScCuZn", "space_group": "P-6m2", "property": "orbital make-up of the electronic states", "method": {"name": "r²SCAN, with Löwdin's projections of the states", "program": "our DFT code", "known_error": "In our tests on 61 crystals, our DFT code and VASP agreed within 0.05 eV on a centre and 1 point on a share nine times in ten, but another choice of orbitals often changes a share by 10 to 60% of itself, and typically moves a centre by 0.1 eV, or by 0.3 for an early metal's d and 0.7 for a metal's p."}, "notes": ["Our DFT code projects the states on free atoms' orbitals, made orthogonal by Löwdin's method, and our own script averages over energy, so counts and shares are approximate.", "A shell's centre is the mean energy of the middle 80% of its filled states, over all its element's atoms, and its marks are the means around their 10% and 90% points. Its count includes its share of the bonds, so a formally empty shell has one too.", "In our tests against measurement (in arXiv:1505.05245 and arXiv:2007.11150), r²SCAN put the d states of Zn and Cd 1.6 to 3.2 eV too high.", "Energies are from the Fermi level, and states are counted down to −12 eV, or −17 for Sc 3d and Zn 3d. A shell may have gaps between its marks, so its centre is a mean and needn't be a level. Weight in a distant band can pull a mark far out, and the centre too.", "Densities of states are of both spins, and are converged to about 5%, except beside narrow peaks and in dips. Those at the Fermi level are averaged over about 0.1 eV, so beside a steep edge they take in its tail.", "The d shell of Sc is wide enough to take in part of the neighbours' states, so its weight in the filled states and at the Fermi level can be too high."], "caution": "Some of these results are doubtful; see the notes after them.", "values": {"filled_shells": {"Sc 3d": {"electrons_per_atom": 2.1, "centre_eV": -1.79, "lower_mark_eV": -4.9, "upper_mark_eV": -0.2}, "Cu 3d": {"electrons_per_atom": 9.7, "centre_eV": -3.14, "lower_mark_eV": -3.7, "upper_mark_eV": -2.6}, "Zn 3d": {"electrons_per_atom": 9.9, "centre_eV": -7.26, "lower_mark_eV": -7.4, "upper_mark_eV": -7.1}}, "states_at_the_fermi_level_per_eV_per_atom": 0.57, "mean_states_per_eV_per_atom_in_ranges_from_the_fermi_level": {"−1.5 to 0 eV": 0.55, "−0.3 to 0 eV": 0.69, "0 to 0.3 eV": 0.5, "0 to 1.5 eV": 0.64}, "shares_at_the_fermi_level_percent": {"Sc 3d": 52, "Cu 3d": 5, "Zn 3d": 1, "the rest": 42}, "states_at_the_fermi_level_per_eV_per_atom_of_its_element": {"Sc 3d": 0.9, "Cu 3d": 0.083, "Zn 3d": 0.01}}, "structure": {"cell": {"a": 4.264, "c": 3.08}, "sites": [["Sc", "1a", 0, 0, 0], ["Cu", "1d", "1/3", "2/3", 0.5], ["Zn", "1f", "2/3", "1/3", 0.5]], "relaxed_in": "r²SCAN", "starting_structure": "a calculated one from the Alexandria database"}, "ground_state": {"method": "r²SCAN", "program": "our DFT code", "energy_above_hull_meV_per_atom": 34, "magnetic_order": "none"}, "notes_on_the_results": {"notes": ["Within 1.5 eV of the Fermi level the density of states, per eV and atom and averaged over about 0.1 eV, is highest (0.92) at +0.70 eV. It stays above half of that from −0.88 to +1.28 eV. Within 1.5 eV of the Fermi level it is lowest (0.31) at −1.15 eV.", "The rest of the states lies in shells that aren't named, such as most elements' outer s, or in no orbital, as between the atoms. At the Fermi level it is so large that the named shells are a poor description. Most metals' empty p shells aren't projected on, so their neighbours' counts and shares take in part of that weight.", "The remaining notes are on the crystal's structure and ground state.", "The crystal lies 34 meV per atom above another structure of this formula, one from OQMD in space group P-62m."]}, "run_times": {"this_property": ["Our DFT code, r²SCAN single point with density of states (3 atoms, 1,200 k-points, 6,804-point k-mesh for the density of states): 43 s on 4 vCPUs (Intel Xeon)."]}}